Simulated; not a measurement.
{"formula": "Ba2PtCu6Ga", "space_group": "R-3m", "property": "optical response and colour of a metal", "method": {"name": "r²SCAN", "program": "dft", "known_error": "In our tests on 21 metals, its reflectance near 633 nm missed the measured one by 4 percentage points in the median, but by 19 to 28 in copper, TiN and AuAl₂, and in an earlier test by 38 in VN."}, "notes": ["The spectrum is that of independent particles, without local fields or spin–orbit coupling. The free electrons' damping isn't calculated, but taken as 0.1 eV. The transitions between bands are smeared by 0.1 eV, and their lifetimes, which would smooth peaks and dips, are left out.", "A reflectance is a flat surface's at normal incidence, and the colour is that of its mirror reflection in daylight. They and ε are means over polarisations. The film is free-standing and has that mean ε, and the sunlight is AM1.5G. The sphere is far smaller than the wavelength, and a value for a range is a mean over photon energy.", "r²SCAN puts the filled d bands of Cu too high, so any transitions from them begin too low, in a true metal by some tenths of an eV.", "The lowest plasmon is taken as the first energy at which ε₁ rises through zero with an ε₂ under 2, or under 5 if that zero is sharp. The strongest peak of energy loss can lie far higher. Over 8 eV ε₁ often grazes zero, so the plasmon can be many eV wide, and another zero could have counted. Its energy hasn't been tested against measurement."], "values": {"unscreened_plasma_energy_of_free_electrons_eV": 3.27, "least_unscreened_plasma_energy_over_polarisations_eV": 3.22, "polarisation_of_plasmon_and_onset": "none, as they are those of the mean ε", "lowest_plasmon_eV": 10.2, "interband_onset_eV": null, "reflectance_percent": {"450 nm": 49, "550 nm": 55, "633 nm": 59, "650 nm": 60}, "permittivity_at_633_nm": {"ε1": -6.1, "ε2": 16}, "interband_ε2": {"0.5 eV": 42, "0.75 eV": 42, "1 eV": 32, "1.25 eV": 21, "1.5 eV": 25, "2 eV": 15, "3 eV": 7.8, "5 eV": 5.5}, "plasmonic_quality_−ε1/ε2_at_633_nm": 0.39, "colour_CIELAB": {"L*": 79, "a*": 0, "b*": 5, "C*": 5}, "sunlight_absorbed_by_an_opaque_piece_percent": 43, "daylight_through_a_10_nm_film_percent": 31, "width_of_hyperbolic_range_eV": 0.0, "absorption_of_a_small_sphere_in_water_um2_per_um3": {"400 to 700 nm": 24, "700 to 1350 nm": 5.7}, "mean_interband_ε2_from_800_to_2500_nm": 32}, "structure": {"cell": {"a": 6.296, "c": 17.314}, "sites": [["Ba", "6c", 0, 0, 0.2912], ["Pt", "3a", 0, 0, 0], ["Cu", "18h", 0.1294, 0.8706, 0.1222], ["Ga", "3b", 0, 0, 0.5]], "relaxed_in": "r²SCAN", "starting_structure": "a calculated one from the Alexandria database"}, "ground_state": {"method": "r²SCAN", "program": "dft", "energy_above_hull_meV_per_atom": 93, "magnetic_order": "none"}, "notes_on_the_results": {"notes": ["The free electrons' plasma energy is 3.27 eV (3.3 across c and 3.2 along c). The mean ε₁ first rises through zero at 1.34 eV, but with an ε₂ of 19 that is too damped to count as a plasmon. The lowest zero that is sharp, or has little loss, is the plasmon at 10.20 eV.", "The mean ε₂ of the transitions between bands is already over 1 at 0.3 eV, the lowest energy that is looked at, so no onset is given. A clear window, in which it stays under 1 just above the plasmon, is looked for only where the plasmon lies under 5 eV.", "At 633 nm, depending on the polarisation, it reflects 58% across c and 60% along c, a contrast of 3 points by the unrounded values.", "The absorption of a small sphere of it in water has no strong, clear peak between 0.5 and 5 eV, but rises to 77 μm² per μm³ by 5 eV. The sphere's plasmon needs ε₁ near −3.5 and a small ε₂.", "From 4.63 eV to 5.23 eV, ε₁ is negative for one polarisation and positive for another, and that is the widest of several such stretches. But to count as hyperbolic it has to be larger in size than ε₂ in both, and no such range is 0.05 eV wide. Within that stretch it comes nearest at 5.00 eV, where ε is −1.7 + 5.8i across c and 0.72 + 4.9i along c."]}, "run_times": {"this_property": ["r²SCAN single point with independent-particle optics (10 atoms, 7×7×7 k-mesh, 159 bands, k·p interpolation between the k-points): 2.8 min on 4 vCPUs (Intel Xeon)."]}}